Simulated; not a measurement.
{"formula": "CrCoP", "space_group": "P-62m", "property": "orbital make-up of the electronic states", "method": {"name": "r²SCAN, with Löwdin's projections of the states", "program": "our DFT code", "known_error": "In our tests on 61 crystals, our DFT code and VASP agreed within 0.05 eV on a centre and 1 point on a share nine times in ten, but another choice of orbitals often changes a share by 10 to 60% of itself, and typically moves a centre by 0.1 eV, or by 0.3 for an early metal's d and 0.7 for a metal's p."}, "notes": ["Our DFT code projects the states on free atoms' orbitals, made orthogonal by Löwdin's method, and our own script averages over energy, so counts and shares are approximate.", "A shell's centre is the mean energy of the middle 80% of its filled states, over all its element's atoms, and its marks are the means around their 10% and 90% points. Its count includes its share of the bonds, so a formally empty shell has one too.", "Energies are from the Fermi level, and states are counted down to −12 eV, or −17 for Cr 3d and P 3p. A shell may have gaps between its marks, so its centre is a mean and needn't be a level. Weight in a distant band can pull a mark far out, and the centre too.", "Densities of states are of both spins, and are converged to about 5%, except beside narrow peaks and in dips. Those at the Fermi level are averaged over about 0.1 eV, so beside a steep edge they take in its tail.", "The rest of the states lies in shells that aren't named, such as most elements' outer s, or in no orbital, as between the atoms. Most metals' empty p shells aren't projected on, so their neighbours' counts and shares take in part of that weight.", "The remaining notes are on the crystal's structure and ground state.", "r²SCAN puts the magnetic metals Cr, Fe and Co too low in energy beside many of their compounds, so one that has been made can seem unstable, most of all where that element is among its competing phases.", "r²SCAN can give a metal moments that are too large, or that the real one lacks, and can choose the wrong order.", "r²SCAN's large moments on Cr made several metals' volumes over 5% too large in our tests."], "caution": "The crystal's structure or ground state is in some doubt; see the notes after the results.", "values": {"filled_shells": {"Cr 3d": {"electrons_per_atom": 5.1, "centre_eV": -2.57, "lower_mark_eV": -6.1, "upper_mark_eV": -0.7}, "Co 3d": {"electrons_per_atom": 7.9, "centre_eV": -2.41, "lower_mark_eV": -5.0, "upper_mark_eV": -0.9}, "P 3p": {"electrons_per_atom": 3.8, "centre_eV": -5.62, "lower_mark_eV": -7.6, "upper_mark_eV": -2.8}}, "states_at_the_fermi_level_per_eV_per_atom": 0.68, "mean_states_per_eV_per_atom_in_ranges_from_the_fermi_level": {"−1.5 to 0 eV": 0.8, "−0.3 to 0 eV": 0.53, "0 to 0.3 eV": 0.65, "0 to 1.5 eV": 0.63}, "shares_at_the_fermi_level_percent": {"Co 3d": 45, "Cr 3d": 43, "P 3p": 9, "the rest": 4}, "states_at_the_fermi_level_per_eV_per_atom_of_its_element": {"Cr 3d": 0.87, "Co 3d": 0.91, "P 3p": 0.18}}, "structure": {"cell": {"a": 5.816, "c": 3.524}, "sites": [["Cr", "3f", 0.4125, 0, 0], ["Co", "3g", 0.7459, 0, 0.5], ["P", "1a", 0, 0, 0], ["P", "2d", "1/3", "2/3", 0.5]], "relaxed_in": "r²SCAN", "starting_structure": "a calculated one from the Open Quantum Materials Database"}, "ground_state": {"method": "r²SCAN", "program": "our DFT code", "energy_above_hull_meV_per_atom": 15, "magnetic_order": "antiferromagnetic"}, "notes_on_the_results": {"notes": ["Within 1.5 eV of the Fermi level the density of states, per eV and atom and averaged over about 0.1 eV, is highest (1.48) at the lower end of that range. Within 1.5 eV of the Fermi level it is lowest (0.32) at −0.25 eV.", "The remaining notes are on the crystal's structure and ground state.", "The crystal lies 15 meV per atom above another structure of this formula, one from the Materials Project in space group Pnma.", "A non-collinear magnetic order, of which none was calculated, is likely to be lower.", "In its magnetic order, a distortion strains the crystal by up to 0.5% and shifts atoms by up to 0.03 Å, which is averaged out in the structure that is given."]}, "run_times": {"this_property": ["Our DFT code, r²SCAN single point with density of states (18 atoms, 240 k-points, 1,596-point k-mesh for the density of states, spin-polarised): 8.7 min on 16 vCPUs (Intel Xeon)."]}}